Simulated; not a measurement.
{"formula": "FeRh4Zn2Ge", "space_group": "P4/mmm", "property": "electric field gradients and quadrupole couplings", "method": {"name": "r²SCAN", "program": "dft", "known_error": "In our tests on 74 crystals, none a known magnet or with a U, 83 quadrupole couplings lay typically 10% from the measured ones, but small ones can be far off, and in four salts with nearly degenerate d orbitals Fe's Mössbauer splittings were mostly 1.6 to 3 times too large."}, "notes": ["The gradients are for atoms at rest. Vzz is the tensor's principal value of largest size. A coupling is the size of eQVzz/h, for the isotope's tabulated quadrupole moment Q (Stone, IAEA, INDC(NDS)-0833, 2021). A site's number counts its element's sites in the structure's order.", "The gradients are those of the magnetic state, whose order, uneven filling of the orbitals or slight distortion can give a site a gradient or an asymmetry that the structure's symmetry forbids. Where it makes a site's atoms differ, the largest is given. An NQR line leaves out the hyperfine field of that order, which would split it.", "The remaining notes are on the crystal's structure and ground state.", "r²SCAN puts the magnetic metals Cr, Fe and Co too low in energy beside many of their compounds, so one that has been made can seem unstable, most of all where that element is among its competing phases.", "r²SCAN can give a metal moments that are too large, or that the real one lacks, and can choose the wrong order."], "caution": "Some of these results are doubtful; see the notes after them.", "structure": {"cell": {"a": 4.222, "c": 5.976}, "sites": [["Fe", "1a", 0, 0, 0], ["Rh", "4i", 0, 0.5, 0.2545], ["Zn", "1b", 0, 0, 0.5], ["Zn", "1c", 0.5, 0.5, 0], ["Ge", "1d", 0.5, 0.5, 0.5]], "relaxed_in": "r²SCAN", "starting_structure": "a calculated one from the Open Quantum Materials Database"}, "values": {"sites": {"Fe": {"Vzz_1e21_V_per_m2": 1.04, "asymmetry": 0.0}, "Rh": {"Vzz_1e21_V_per_m2": 1.45, "asymmetry": 0.03}, "Zn1": {"Vzz_1e21_V_per_m2": -2.48, "asymmetry": 0.0, "Vzz_axis": "along c", "isotope": "67Zn", "quadrupole_coupling_size_MHz": 7.31, "highest_NQR_line_MHz": 2.19}, "Zn2": {"Vzz_1e21_V_per_m2": 2.65, "asymmetry": 0.0, "Vzz_axis": "along c", "isotope": "67Zn", "quadrupole_coupling_size_MHz": 7.83, "highest_NQR_line_MHz": 2.35}, "Ge": {"Vzz_1e21_V_per_m2": 0.26, "asymmetry": 0.0, "isotope": "73Ge", "quadrupole_coupling_size_MHz": 1.25, "highest_NQR_line_MHz": 0.208}}}, "ground_state": {"method": "r²SCAN", "program": "dft", "energy_above_hull_meV_per_atom": 2, "magnetic_order": "ferromagnetic"}, "notes_on_the_results": {"notes": ["At Fe, Rh and Ge, a coarser mesh of k-points may change the gradient by up to a quarter, or by 0.04 × 10²¹ V/m² where it is small."]}, "run_times": {"this_property": ["r²SCAN single point with electric field gradients, 2 runs (8 atoms, spin-polarised): 28 s (1,694 k-points) and 55 s (3,600 k-points) on 16 vCPUs (AMD EPYC)."]}}